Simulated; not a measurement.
{"formula": "Zn3In2S6", "space_group": "P3m1", "property": "an insulator's quasiparticle gap, as photoemission measures it", "method": {"name": "G₀W₀, starting from the crystal as relaxed in r²SCAN+rVV10", "program": "dft", "settings": {"start": "PBE"}, "in_general": "One step of many-body perturbation theory corrects a starting functional's band edges for screened exchange and correlation. Excitons, phonons and spin–orbit coupling, which usually lower absorption edges, are left out. Started from r²SCAN it averaged 0.1 eV above 24 simple solids' measured gaps, and started from HSE06 0.3, scattering by 0.2. From r²SCAN, shallow filled d levels left gaps too narrow, by 1.4 eV in CuCl and 0.5 in ZnO, probably partly because our basis is incomplete. The DFT code calculates the quasiparticle levels. Our own scripts extrapolate them in plane waves and k-points, interpolate the corrections onto the crystal's denser bands, and for heavy atoms may estimate spin–orbit coupling from its effect in r²SCAN."}, "structure": {"cell": {"a": 3.859, "c": 18.157}, "sites": [["Zn", "1a", 0, 0, 0], ["Zn", "1a", 0, 0, 0.4221], ["Zn", "1b", "1/3", "2/3", 0.5892], ["In", "1b", "1/3", "2/3", 0.1845], ["In", "1c", "2/3", "1/3", 0.7957], ["S", "1a", 0, 0, 0.2401], ["S", "1a", 0, 0, 0.556], ["S", "1a", 0, 0, 0.8764], ["S", "1b", "1/3", "2/3", 0.0461], ["S", "1b", "1/3", "2/3", 0.3847], ["S", "1b", "1/3", "2/3", 0.7232]], "relaxed_in": "r²SCAN+rVV10", "starting_structure": "a calculated one from the Materials Project"}, "values": {"band_gap_by_G₀W₀_from_PBE_in_eV": null, "least_direct_gap_by_G₀W₀_from_PBE_in_eV": null, "excess_of_the_least_direct_gap_over_the_band_gap_by_G₀W₀_from_PBE_in_eV": null}, "notes_on_the_results": {"notes": ["G₀W₀ from PBE: no result, since PBE leaves this crystal with no gap, or one under 0.1 eV, and so would screen it as a metal. It counts as no value, but on 72 k-points and with nothing extrapolated, the start's gap was 0.09 eV, and G₀W₀'s was 0.63."]}, "run_times": {"this_calculation": ["G₀W₀@PBE quasiparticle energies with their ground state (11 atoms, 72 k-points, 581 bands, 100 eV screening cutoff): 6.4 min on 16 vCPUs (AMD EPYC)."]}}